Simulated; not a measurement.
{"formula": "Y2Ir2Zn3", "space_group": "C2/m", "property": "electric field gradients and quadrupole couplings", "method": {"name": "r²SCAN", "program": "dft", "known_error": "These runs use's own PAW data, which differ from the ground state's."}, "notes": ["The gradients are for atoms at rest. Vzz is the tensor's principal value of largest size. A coupling is the size of eQVzz/h, for the isotope's tabulated quadrupole moment Q (Stone, IAEA, INDC(NDS)-0833, 2021). A site's number counts its element's sites in the structure's order.", "Spin–orbit coupling is left out, which can move the gradients at and beside Ir. In our tests it moved some heavy elements' by next to nothing, and Bi's in Bi₂Se₃ by over half."], "caution": "Some of these results are doubtful; see the notes after them.", "values": {"sites": {"Y": {"Vzz_1e21_V_per_m2": -6.59, "asymmetry": 0.34}, "Ir": {"Vzz_1e21_V_per_m2": 25.1, "asymmetry": 0.79, "Vzz_axis": "at 80° to its shortest bond (to Zn)", "isotope": "191Ir", "quadrupole_coupling_size_MHz": 494, "highest_NQR_line_MHz": 272}, "Zn1": {"Vzz_1e21_V_per_m2": 9.94, "asymmetry": 0.43, "isotope": "67Zn", "quadrupole_coupling_size_MHz": 29.3, "highest_NQR_line_MHz": 8.51}, "Zn2": {"Vzz_1e21_V_per_m2": -5.42, "asymmetry": 0.9, "isotope": "67Zn", "quadrupole_coupling_size_MHz": 16.0, "highest_NQR_line_MHz": 4.3}}}, "structure": {"cell": {"a": 9.741, "b": 4.124, "c": 6.969, "beta": 112.33}, "sites": [["Y", "4i", 0.352, 0, 0.2269], ["Ir", "4i", 0.3632, 0, 0.8035], ["Zn", "2a", 0, 0, 0], ["Zn", "4i", 0.1387, 0, 0.4429]], "relaxed_in": "r²SCAN", "starting_structure": "a calculated one from the Alexandria database"}, "ground_state": {"method": "r²SCAN", "program": "dft", "energy_above_hull_meV_per_atom": 25, "magnetic_order": "none"}, "notes_on_the_results": {"notes": ["By Löwdin's projections in the DFT code, Ir's d orbitals hold 8.41 electrons, and dxy + dx²−y² − (dxz + dyz)/2 − dz² is −0.04, with z along the axis of Vzz. These counts move charge from anions to cations, so they compare only between sites with like neighbours, and to about 0.03 electron. A positive imbalance makes Vzz more positive, but uneven p orbitals, which aren't counted, often outweigh it.", "The gradient at Ir is less sure than the known error says.", "At Y, Zn1 and Zn2, a coarser mesh of k-points may change the gradient by up to a quarter, or by 0.04 × 10²¹ V/m² where it is small.", "Where the asymmetry is near 1, Vzz's sign and axis say little."]}, "run_times": {"this_property": ["r²SCAN single point with electric field gradients (7 atoms, 3,159 k-points): 29 s on 16 vCPUs (Intel Xeon).", "r²SCAN single point with electric field gradients on a coarser k-mesh as a check (7 atoms, 1,470 k-points): 97 s on 4 vCPUs (Intel Xeon).", "r²SCAN single point (7 atoms, 720 k-points): 14 s on 16 vCPUs (AMD EPYC).", "Together these used 18 vCPU-minutes."]}}